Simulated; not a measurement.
{"formula": "AgInS2", "space_group": "R-3m", "property": "relaxed structure and formation energy", "method": {"name": "r²SCAN", "program": "our DFT code", "known_error": "On compounds other than oxides and halides in our tests, it missed measured formation enthalpies by 0.06 eV per atom and volumes by 1.6% on average. Its competing phases and elements may have used one too. Put on one zero, their energies agreed within 0.13 meV per atom in nine of ten, but about one magnetic run in fifty ended in another state."}, "notes": ["A learned potential took the relaxation's first steps, and DFT finished it. No distortion of lower symmetry was looked for, except any that an order of spins or orbitals brings, so the crystal may be unstable against one.", "The hull is built from a list of measured and predicted phases of these elements, in the same method. Most of those were relaxed by a learned potential and then loosely by DFT, which in a few left the potential's cell as it was.", "In our tests the cohesive energies of 22 transition metals missed by 0.4 eV per atom on average, and a compound carries its elements' errors in proportion.", "The measured crystal that matches it was made under high pressure, and may be only metastable at normal pressure.", "The formation energy is relative to fcc Ag, tetragonal In and orthorhombic S₈.", "A real form can lie above another if it is made at high pressure or temperature. DFT can also misrank two forms, as r²SCAN puts rutile above anatase, and hcp Co above bcc.", "r²SCAN puts Cu's and Ag's filled d levels too high, so such a compound's gap is typically 0.6 to 1.1 eV too narrow, and can close."], "caution": "Some of these results are doubtful; see the notes after them.", "values": {"formation_energy_eV_per_atom": -0.532, "energy_above_hull_meV_per_atom": 44, "cohesive_energy_eV_per_atom": 3.33, "band_gap_eV": 0.4, "gap_is_direct": false, "least_direct_gap_eV": 0.43, "density_g_per_cm3": 5.97, "volume_Å3_per_atom": 19.94, "magnetic_order": "none", "dimensions_of_bonding": 3, "is_polar": false, "nearest_neighbours_Å": {"In–S": 2.65, "Ag–S": 2.78}, "neighbours": {"Ag": "6 S at 2.78 Å [AgS₆ octahedron, angles 86 to 94°]", "In": "6 S at 2.65 Å [InS₆ octahedron]", "S": "3 In at 2.65 Å and 3 Ag at 2.78 Å"}, "shortest_distances_of_other_pairs_Å": {"Ag–Ag": 3.79, "In–In": 3.79, "Ag–In": 3.88}, "lowest_mixture_of_other_formulas": [{"formula": "AgIn5S8", "space_group": "F-43m", "share_of_atoms": 0.7, "formation_energy_eV_per_atom": -0.725, "structure_is_from": "the Materials Project"}, {"formula": "Ag2S", "space_group": "Cmcm", "share_of_atoms": 0.3, "formation_energy_eV_per_atom": -0.125, "structure_is_from": "the Materials Project"}], "energy_above_that_mixture_meV_per_atom": 13}, "measured": ["Measured at an unlisted temperature: a = 3.760 Å and c = 19.364 Å (Zeitschrift für Naturforschung B 24, 1060, 1969; COD 7209342). That crystal was made under high pressure. The relaxed volume is 0.9% larger. Only the cell is compared, since that entry's coordinates are uncertain.", "Measured on InAgS2 (I-42d): band gap 1.87 eV (300 K).", "Measured on AgInS2 (chalcopyrite, I-42d): band gap 1.91 eV (300 K, direct, photoconductivity).", "Measured on AgInS2 (phase not stated): band gap 1.95 eV.", "Measured on AgInS2 (chalcopyrite, I-42d): band gap 1.9 eV (direct, at unspecified low temperature, electroreflectance).", "Measured on AgInS2 (phase not stated): band gap 1.9 eV.", "Measured on AgInS2 (chalcopyrite, I-42d): band gap 1.87 eV (300 K).", "Measured on AgInS2 (chalcopyrite, I-42d): density 5 g/cm³ (low-temperature form).", "Measured on AgInS2 (chalcopyrite, I-42d): density 4.97 g/cm³.", "Measured: volume 19.76 Å³/atom (diffraction)."], "structure": {"cell": {"a": 3.787, "c": 19.266}, "sites": [["Ag", "3a", 0, 0, 0], ["In", "3b", 0, 0, 0.5], ["S", "6c", 0, 0, 0.2442]], "relaxed_in": "r²SCAN", "before_relaxation": {"source": "a calculated one from the Materials Project", "space_group": "R-3m", "cell": {"a": 3.822, "c": 19.399}, "sites": [["Ag", "3a", 0, 0, 0], ["In", "3b", 0, 0, 0.5], ["S", "6c", 0, 0, 0.2446]]}}, "repeats": [{"of": "relaxation and ground state", "report": ["VASP relaxed AgInS₂ again in r²SCAN, from our DFT code's structure but with its own starting spins, with VASP's own PAW files and energies of the elements. Our DFT code's values are in brackets.", "It has space group R-3m, with a = 3.789 Å (3.787 Å), c = 19.256 Å (19.266 Å), and no atom shifted by more than 0.003 Å within the cell.", "Formation energy: −0.534 eV per atom (−0.532).", "Volume: 19.95 Å³ per atom (19.94).", "Gap: 0.41 eV (0.40)."], "run_times": {"this_calculation": ["The learned potential PET-OMat, finite-difference Hessian to precondition DFT's relaxation (4 atoms): 12 s on 4 vCPUs (Intel Xeon)."]}}], "notes_on_the_results": {"notes": ["With a gap as narrow as this crystal's, r²SCAN can put the wrong valley lowest, as it does in Ge.", "Through its 6 S, Ag shares edges with 6 Ag and 6 In, and corners with 6 In. Through its 6 S, In shares edges with 6 Ag and 6 In, and corners with 6 Ag.", "The crystal lies 44 meV per atom above another structure of this formula, a measured one (COD 1509402) in space group I-42d. That structure has a formation energy of −0.576 eV per atom and 24.6 Å³ per atom, and is listed with 8 atoms in its primitive cell. On its own mesh of k-points, that structure's gap is 0.8 eV in r²SCAN (a full calculation, which looks between those k-points, may find it up to 1 eV narrower, or closed).", "The relaxed crystal is itself among the listed phases, one from the Materials Project, and the Materials Project or the COD lists a sample in its space group.", "No moments survive from a start with parallel spins.", "The band gap is indirect, from a point near k = (0.21, 0.21, 0) to the zone-boundary point k = (0, 0.5, 1). The least direct gap lies at the zone-boundary point k = (0, 0.5, 1). Here k is in the reciprocal axes of the conventional cell."]}, "run_times": {"relaxation_and_ground_state": ["The learned potential PET-MAD, first guess at the structure, which DFT may not use (4 atoms): 12 s on 4 vCPUs (AMD EPYC).", "Our DFT code, r²SCAN single point, 3 runs (4 atoms): from 3 s (512 k-points) to 5 s (108 k-points, spin-polarised) on 4 vCPUs (AMD EPYC), summing to 11 s.", "Our DFT code, r²SCAN relaxation (4 atoms, 256 k-points, 4 steps): 4 s on 4 vCPUs (AMD EPYC).", "Our DFT code, r²SCAN single point with band energies, 2 runs (4 atoms, 256 k-points): 3 s (bands at 13 k-points) and 4 s (bands at 155 k-points) on 4 vCPUs (AMD EPYC).", "Together these used 2.3 vCPU-minutes."]}}